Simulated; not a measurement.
{"formula": "YNbN2", "space_group": "P6_3/mmc", "property": "infrared spectrum", "method": {"name": "r²SCAN, from the harmonic vibrations at Γ and the Born charges", "program": "dft", "known_error": "In our tests of r²SCAN on 200 measured infrared and Raman lines of 41 crystals, half of the frequencies were within 1.6% and nine in ten within 7%, soft ones worst, but no intensity was compared with a measurement."}, "notes": ["By symmetry, the optical modes are A1g + E1g + 2E2g, seen in Raman spectra alone; 2A2u + 2E1u, seen in infrared spectra alone; and 2B1g + 2B2u + 2E2u, seen in neither.", "Only a few kinds of bond are examined in naming a mode's motion, so it may also stretch others.", "The lines are at their harmonic, transverse frequencies. Stability away from Γ wasn't calculated. Intensities are areas, averaged over directions and for a mole of the formula as it's written. A relative one has the largest as 100, and is null where symmetry forbids the line. Brackets give the direction of the field that is absorbed. Only the main shares of the kinetic energy are given."], "caution": "Some of these results are doubtful; see the notes after them.", "structure": {"cell": {"a": 3.188, "c": 11.062}, "sites": [["Y", "2a", 0, 0, 0], ["Nb", "2c", "1/3", "2/3", 0.25], ["N", "4f", "1/3", "2/3", 0.632]], "relaxed_in": "r²SCAN", "starting_structure": "a calculated one, made by putting other elements into a structure from the Materials Project or the Crystallography Open Database and relaxing it with the learned potential PET-OMat"}, "values": {"infrared_active_lines": 4, "strongest_line_cm-1": null}, "ground_state": {"method": "r²SCAN", "program": "dft", "energy_above_hull_meV_per_atom": 0, "magnetic_order": "none"}, "repeats": [{"of": "the infrared spectrum", "report": ["Where the record gives no value, any figure that this repeat has for it isn't a value either.", "The lines weren't repeated. In r²SCAN the gap is only 0.07 eV, under our limit of 0.1 eV, below which the response to a field may not be converged."]}], "notes_on_the_results": {"notes": ["In r²SCAN the gap is only 0.07 eV, under our limit of 0.1 eV, below which the response to a field may not be converged. So the spectrum's numbers are only as calculated, and none but the number of lines counts as a value.", "The Born charges, as means over directions and each element's atoms, are 5.03 for Y, −0.57 for Nb and −2.23 for N. A line's dipole needn't follow from the mean Born charges, since their principal values run from 4.08 to 6.92 for Y and from −2.03 to 0.15 for Nb.", "The remaining notes are on the crystal's structure and ground state.", "In r²SCAN, a gap as narrow as this crystal's is often half the real one, or less."]}, "run_times": {"this_property": ["r²SCAN DFPT Γ-point phonons, permittivity and Born charges with their ground state (8 atoms, 576 k-points, further k-points of its own for the field's response): 21 s on 16 vCPUs (AMD EPYC)."]}}